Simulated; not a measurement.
{"formula": "CaS", "space_group": "Fm-3m", "property": "relaxed structure and ground state", "method": {"name": "HSEsol", "program": "dft", "in_general": "The crystal is relaxed with density functional theory in a plane-wave PAW code, using HSEsol, a hybrid of PBEsol with a quarter of exact exchange at short range, with spin. DFT starts from a learned potential's guess (PET-MAD or PET-OMat) where that lies near the starting structure, and from the starting structure too where the guess goes far. A few collinear magnetic orders are tried wherever a moment survives, and the relaxation keeps the starting symmetry unless such an order lowers it. All this is at 0 K, for perfectly ordered crystals, without zero-point energy, spin–orbit coupling, a Hubbard U or long-range dispersion forces. Here r²SCAN relaxes each crystal first and searches its magnetic orders. HSEsol then relaxes it again on a coarser k-mesh, and its energy is corrected to the usual mesh by the change that r²SCAN shows between the two. In HSE06, where we tested it, that leaves an error of about 2 meV per atom in an insulator, and up to 20 in a metal. Where both functionals give a crystal no moments and a gap of over 0.15 eV, and r²SCAN shows that the coarser mesh displaces its structure, that is corrected in the same way.", "caveats": ["HSEsol keeps HSE06's screening length, which HSE06's authors chose partly by its agreement with 13 solids' measured band gaps, and this crystal may have been among them."]}, "values": {"volume_Å3_per_atom": 22.49, "density_g_per_cm3": 2.66, "formation_energy_eV_per_atom": -2.374, "band_gap_eV": 3.24, "least_direct_gap_eV": 4.17, "magnetic_order": "none"}, "structure": {"cell": {"a": 5.646}, "sites": [["Ca", "4a", 0, 0, 0], ["S", "4b", 0.5, 0.5, 0.5]], "relaxed_in": "HSEsol", "starting_structure": "a measured one from the Crystallography Open Database", "before_relaxation": {"space_group": "Fm-3m", "cell": {"a": 5.69}, "sites": [["Ca", "4a", 0, 0, 0], ["S", "4b", 0.5, 0.5, 0.5]]}}, "measured": ["Measured at an unlisted temperature: a = 5.690 Å (Wyckoff, Crystal Structures, volume 1, 1963; COD 9008606). The relaxed volume is 2.3% smaller."], "notes_on_the_results": {"notes": ["Relaxed CaS: space group Fm-3m, 2 atoms in the primitive cell, 22.49 Å³ per atom, 2.66 g/cm³", "Neighbours: Ca has 6 S at 2.82 Å [CaS₆ octahedron]. S has 6 Ca at 2.82 Å. The shortest Ca–Ca distance is 3.99 Å.", "Formation energy: −2.374 eV per atom, from fcc Ca (space group Fm-3m) and orthorhombic S₈ (space group Fddd).", "Magnetism: no moments.", "r²SCAN had relaxed the crystal to 23.10 Å³ per atom.", "Band gap (HSEsol): 3.24 eV, indirect, from Γ to X. The least direct gap is 4.17 eV, at X. On this structure r²SCAN's gap is 2.74 eV, and its least direct gap is 3.58 eV."]}, "run_times": {"this_calculation": ["r²SCAN single point, 4 runs (2 atoms): from 1 s (9×9×9 k-mesh) to 2 s (6×6×6 k-mesh, spin-polarised) on 4 vCPUs, summing to 5 s.", "r²SCAN relaxation (2 atoms, 6×6×6 k-mesh, 4 steps): 2 s on 4 vCPUs (Intel Xeon 6975P-C).", "HSEsol relaxation (2 atoms, 5×5×5 k-mesh, 4 steps): 26 s on 16 vCPUs (AMD EPYC).", "r²SCAN single point with band energies, 3 runs (2 atoms, 6×6×6 k-mesh): from 1 s (bands at 68 k-points) to 3 s (bands at 6 k-points) on 4 vCPUs, summing to 5 s.", "HSEsol single point (2 atoms, 6×6×6 k-mesh): 6 s on 16 vCPUs (Intel Xeon).", "Together these used 9.3 vCPU-minutes."]}}